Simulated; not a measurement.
{"formula": "C7H7MnN7O", "space_group": "Cc", "property": "surface energy and band edges", "of": {"face": "(0 0 1)", "terminations": ["H (out of HN), with HN at 0.68 Å beneath it as cut", "N, with N (out of HN) at 0.50 Å, N at 1.03 Å and H at 1.23 Å beneath it as cut"]}, "method": {"name": "r²SCAN+rVV10 on a slab", "program": "dft"}, "notes": ["The cut isn't flat, but goes round some atoms.", "The cut breaks 3.2 Mn–N (2.15 to 2.20 Å) bonds per nm², for the two new faces together.", "The slab's two sides differ, so its energy and stress are their means, and any pair of numbers is in the order of the terminations.", "The slab is bare and stoichiometric. A learned potential (PET-OMat) chose its cut.", "The remaining notes are on the crystal's structure and ground state.", "r²SCAN makes azides too stable beside N₂. So an azide can seem stable though the real one would release energy by giving off N₂.", "Without a U, the gap in r²SCAN+rVV10 of a compound with moments on an open d shell can be several times too narrow.", "r²SCAN+rVV10 can choose the wrong magnetic order, or give one to a crystal that really has none."], "caution": "Some of these results are doubtful; see the notes after them.", "values": {"mean_surface_energy_J_per_m2": null, "ionisation_energy_eV": null, "electron_affinity_eV": null}, "structure": {"cell": {"a": 11.218, "b": 11.21, "c": 8.487, "beta": 115.63}, "sites": [["Mn", "4a", 0.0006, 0.173, 0.002], ["C", "4a", 0.0941, 0.3964, 0.5924], ["C", "4a", 0.1395, 0.4866, 0.521], ["C", "4a", 0.1601, 0.2878, 0.6313], ["C", "4a", 0.2498, 0.4656, 0.4904], ["C", "4a", 0.2698, 0.2742, 0.597], ["C", "4a", 0.3127, 0.0624, 0.7222], ["C", "4a", 0.35, 0.1632, 0.6388], ["O", "4a", 0.4473, 0.1585, 0.6073], ["N", "4a", 0.0471, 0.0594, 0.3421], ["N", "4a", 0.1018, 0.1153, 0.2762], ["N", "4a", 0.1893, 0.2243, 0.0212], ["N", "4a", 0.2949, 0.2356, 0.1372], ["N", "4a", 0.3133, 0.3617, 0.5265], ["N", "4a", 0.4026, 0.2456, 0.2479], ["N", "4a", 0.4929, 0.5062, 0.4112], ["H", "4a", 0.0097, 0.4102, 0.6204], ["H", "4a", 0.0921, 0.4271, 0.9907], ["H", "4a", 0.1269, 0.2164, 0.6884], ["H", "4a", 0.2143, 0.0285, 0.637], ["H", "4a", 0.2899, 0.466, 0.9366], ["H", "4a", 0.3055, 0.0927, 0.8403], ["H", "4a", 0.3843, -0.0096, 0.7548]], "relaxed_in": "r²SCAN+rVV10", "starting_structure": "a measured one from the Crystallography Open Database", "slab": {"atoms": 138, "thickness_A": 23.0, "surface_cell": {"a": 7.93, "b": 7.93, "gamma": 90.0}}}, "ground_state": {"method": "r²SCAN+rVV10", "program": "dft", "energy_above_hull_meV_per_atom": 319, "magnetic_order": "antiferromagnetic"}, "notes_on_the_results": {"notes": ["As cut, the slab has an electric field inside, from a polar cut or from charge that passes between its sides, and it wasn't relaxed. Another termination of this face needn't have one. Such a field tilts a slab's levels, and makes its energy depend on its thickness. So its figures are unreliable, and none is given as a value."], "on_the_method": {"known_error": "None applies, since it gives no value."}}, "run_times": {"this_property": ["The learned potential PET-OMat, first guess at the structure, which DFT may not use (46 atoms): 24 s on 4 vCPUs (AMD EPYC).", "The learned potential PET-OMat, screening and relaxations of candidate slabs, 7 runs: from 11 s (at most 96 atoms) to 22 min (at most 200 atoms, 9 faces) on 16 vCPUs, summing to 49 min.", "r²SCAN+rVV10 relaxation in a fixed cell, 2 runs (spin-polarised, cell with vacuum): 3.5 min (92 atoms, 4 k-points, 22 steps) and 8.8 min (138 atoms, 9 k-points, 16 steps) on 16 vCPUs (AMD EPYC).", "r²SCAN+rVV10 single point, 21 runs (spin-polarised): from 23 s (46 atoms, 36 k-points) to 9.9 min (138 atoms, 49 k-points, cell with vacuum) on 16 vCPUs (AMD EPYC), summing to 72 min.", "r²SCAN+rVV10 single point (230 atoms, 30 k-points, spin-polarised, cell with vacuum): 14 min on 32 vCPUs (Intel Xeon).", "r²SCAN+rVV10 single point with band energies, 2 runs (spin-polarised): 17 s (46 atoms, 18 k-points, bands at 1 k-point) and 4.7 min (138 atoms, 12 k-points, bands at 17 k-points, cell with vacuum) on 16 vCPUs (AMD EPYC).", "HSE06 single point with band energies (46 atoms, 18 k-points, bands at 1 k-point, spin-polarised): 80 s on 16 vCPUs (AMD EPYC).", "HSE06 single point (92 atoms, 4 k-points, spin-polarised, cell with vacuum): 2.9 min on 16 vCPUs (AMD EPYC).", "Together these used 45 vCPU-hours.", "These runs were for 6 cuts of its faces together."]}}